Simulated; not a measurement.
{"formula": "Ga2HfF6", "space_group": "P4_2/mnm", "property": "relaxed structure and formation energy", "method": {"name": "r²SCAN", "program": "dft", "known_error": "On layered and molecular crystals in our tests, it missed measured formation enthalpies by 0.09 eV per atom on average, and without dispersion forces made volumes 4% too large. Its competing phases and elements may have used any of our builds. Put on one zero, their energies agreed within 0.13 meV per atom in nine of ten, but about one magnetic run in fifty ended in another state."}, "notes": ["The values with spin–orbit coupling rest on a further run, with no atom moved. All the others leave it out.", "The hull is built from a list of measured and predicted phases of these elements, in the same method. Most of those were relaxed by a learned potential and then loosely by DFT, which in a few left the potential's cell as it was.", "In our tests the cohesive energies of 22 transition metals missed by 0.4 eV per atom on average, and a compound carries its elements' errors in proportion.", "A label such as F1 counts that element's sites, in the structure's order.", "Our list of phases has no other structure of this formula, so none was compared.", "The gap of a halide in r²SCAN is typically 25 to 35% too narrow, by our tests."], "caution": "Some of these results are doubtful; see the notes after them.", "structure": {"cell": {"a": 5.07, "c": 13.332}, "sites": [["Ga", "4e", 0, 0, 0.3503], ["Hf", "2a", 0, 0, 0], ["F", "4f", 0.2843, 0.2843, 0], ["F", "8j", 0.3061, 0.3061, 0.3932]], "relaxed_in": "r²SCAN", "before_relaxation": {"source": "a calculated one from the Alexandria database", "space_group": "P4_2/mnm", "cell": {"a": 5.502, "c": 11.358}, "sites": [["Ga", "4e", 0, 0, 0.3404], ["Hf", "2a", 0, 0, 0], ["F", "4f", 0.26, 0.26, 0], ["F", "8j", 0.3206, 0.3206, 0.3722]]}}, "values": {"formation_energy_eV_per_atom": -2.933, "energy_above_hull_meV_per_atom": 192, "cohesive_energy_eV_per_atom": 4.86, "band_gap_eV": 4.07, "gap_is_direct": false, "least_direct_gap_eV": 4.44, "density_g_per_cm3": 4.19, "volume_Å3_per_atom": 19.04, "magnetic_order": "none", "formation_energy_with_spin_orbit_eV_per_atom": -2.93, "band_gap_with_spin_orbit_eV": 4.07, "least_direct_gap_with_spin_orbit_eV": 4.44, "dimensions_of_bonding": 2, "is_polar": false, "nearest_neighbours_Å": {"Hf–F": 1.99, "Ga–F": 2.27}, "neighbours": {"Ga": "4 F (2 at 2.27 and 2 at 2.52 Å) [GaF₄, all to one side, with angles of 76, 79 and 151°]", "Hf": "6 F (4 at 1.99 and 2 at 2.04 Å) [HfF₆ octahedron]", "F1": "1 Hf at 2.04 Å and 2 Ga at 2.52 Å", "F2": "1 Hf at 1.99 Å and 1 Ga at 2.27 Å (Hf–F–Ga 149°)"}, "shortest_distances_of_other_pairs_Å": {"Ga–Ga": 3.99}, "lowest_mixture_of_other_formulas": [{"formula": "HfF4", "space_group": "P4_2/m", "share_of_atoms": 0.556, "formation_energy_eV_per_atom": -4.076, "structure_is_by_analogy": true}, {"formula": "GaF3", "space_group": "R-3c", "share_of_atoms": 0.296, "formation_energy_eV_per_atom": -2.903, "structure_is_from": "the Materials Project"}, {"formula": "Ga", "share_of_atoms": 0.148}], "energy_above_that_mixture_meV_per_atom": 192}, "notes_on_the_results": {"notes": ["DFT reaches this structure both by itself and after a learned potential has taken the relaxation's first steps. No distortion of lower symmetry was looked for, except any that an order of spins or orbitals brings, so the crystal may be unstable against one.", "The crystal's relaxation moved far from the starting structure.", "Through its 4 F, Ga shares an edge with 1 Ga, and corners with 4 Hf. Through its 6 F, Hf shares corners with 8 Ga.", "The strongest bonds, judged by their lengths, form layers, and the shortest contact between those is Ga–F at 3.53 Å.", "The formation energy is relative to α-Ga, hcp Hf and F₂ molecules.", "The HfF₄ in the mixture lies 6 meV per atom below a measured form, which is in space group C2/c (COD 1539700).", "No moments survive from a start with parallel spins.", "The band gap is indirect, from Γ to a point near k = (0.4, 0, 0). The least direct gap lies at a point near k = (0.28, 0, 0). Here k is in the reciprocal axes of the conventional cell."]}, "run_times": {"relaxation_and_ground_state": ["The learned potential PET-MAD, first guess at the structure, which DFT may not use (18 atoms): 14 s on 4 vCPUs (AMD EPYC).", "r²SCAN single point, 3 runs (18 atoms): from 8 s (16 k-points) to 15 s (32 k-points, spin-polarised) on 4 vCPUs (AMD EPYC), summing to 37 s.", "r²SCAN relaxation, 3 runs (18 atoms): from 11 s (16 k-points, 2 steps) to 28 s (16 k-points, 8 steps) on 4 vCPUs (AMD EPYC), summing to 64 s.", "r²SCAN relaxation (18 atoms, 128 k-points, 2 steps): 8 s on 16 vCPUs (AMD EPYC).", "r²SCAN single point with band energies, 3 runs (18 atoms, 32 k-points): from 13 s (bands at 7 k-points) to 18 s (bands at 27 k-points) on 4 vCPUs (AMD EPYC), summing to 46 s.", "r²SCAN+SOC single point with band energies (18 atoms, 16 k-points, bands at 12 k-points): 8 s on 16 vCPUs (AMD EPYC).", "Together these used 15 vCPU-minutes."]}}